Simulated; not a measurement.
{"formula": "LaInGe2", "space_group": "P4/mmm", "property": "orbital make-up of the electronic states", "method": {"name": "r²SCAN, with Löwdin's projections of the states", "program": "our DFT code", "known_error": "In our tests on 61 crystals, our DFT code and VASP agreed within 0.05 eV on a centre and 1 point on a share nine times in ten, but another choice of orbitals often changes a share by 10 to 60% of itself, and typically moves a centre by 0.1 eV, or by 0.3 for an early metal's d and 0.7 for a metal's p."}, "notes": ["Our DFT code projects the states on free atoms' orbitals, made orthogonal by Löwdin's method, and our own script averages over energy, so counts and shares are approximate.", "A shell's centre is the mean energy of the middle 80% of its filled states, over all its element's atoms, and its marks are the means around their 10% and 90% points. Its count includes its share of the bonds, so a formally empty shell has one too.", "Energies are from the Fermi level, and states are counted down to −12 eV, or −17 for La 5d, In 5s, In 5p, Ge 4s and Ge 4p. A shell may have gaps between its marks, so its centre is a mean and needn't be a level. Weight in a distant band can pull a mark far out, and the centre too.", "Densities of states are of both spins, and are converged to about 5%, except beside narrow peaks and in dips. Those at the Fermi level are averaged over about 0.1 eV, so beside a steep edge they take in its tail.", "The rest of the states lies in shells that aren't named, such as most elements' outer s, or in no orbital, as between the atoms. Most metals' empty p shells aren't projected on, so their neighbours' counts and shares take in part of that weight.", "The d shell of La is wide enough to take in part of the neighbours' states, so its weight in the filled states and at the Fermi level can be too high.", "The f shell of La is empty in the free atom, so its count is mixed in from other states, and its weight in the filled states and at the Fermi level depends much on the projection.", "These states are calculated without spin–orbit coupling, which would split In 5p."], "values": {"filled_shells": {"La 5d": {"electrons_per_atom": 2.4, "centre_eV": -2.91, "lower_mark_eV": -8.0, "upper_mark_eV": -0.7}, "La 4f": {"electrons_per_atom": 0.2, "centre_eV": -1.34, "lower_mark_eV": -4.9, "upper_mark_eV": -0.1}, "In 5s": {"electrons_per_atom": 1.2, "centre_eV": -5.2, "lower_mark_eV": -8.3, "upper_mark_eV": -2.0}, "In 5p": {"electrons_per_atom": 1.6, "centre_eV": -3.49, "lower_mark_eV": -9.2, "upper_mark_eV": -0.6}, "Ge 4s": {"electrons_per_atom": 1.5, "centre_eV": -7.96, "lower_mark_eV": -9.7, "upper_mark_eV": -3.6}, "Ge 4p": {"electrons_per_atom": 2.5, "centre_eV": -2.46, "lower_mark_eV": -6.3, "upper_mark_eV": -0.7}}, "states_at_the_fermi_level_per_eV_per_atom": 0.44, "mean_states_per_eV_per_atom_in_ranges_from_the_fermi_level": {"−1.5 to 0 eV": 0.45, "−0.3 to 0 eV": 0.42, "0 to 0.3 eV": 0.51, "0 to 1.5 eV": 0.55}, "shares_at_the_fermi_level_percent": {"Ge 4p": 48, "La 5d": 18, "In 5p": 12, "La 4f": 9, "Ge 4s": 6, "In 5s": 4, "the rest": 4}, "states_at_the_fermi_level_per_eV_per_atom_of_its_element": {"La 5d": 0.32, "La 4f": 0.16, "In 5s": 0.077, "In 5p": 0.21, "Ge 4s": 0.052, "Ge 4p": 0.43}}, "structure": {"cell": {"a": 4.693, "c": 4.273}, "sites": [["La", "1a", 0, 0, 0], ["In", "1c", 0.5, 0.5, 0], ["Ge", "2e", 0, 0.5, 0.5]], "relaxed_in": "r²SCAN", "starting_structure": "a calculated one from the Alexandria database"}, "ground_state": {"method": "r²SCAN", "program": "our DFT code", "energy_above_hull_meV_per_atom": 107, "magnetic_order": "none"}, "notes_on_the_results": {"notes": ["Within 1.5 eV of the Fermi level the density of states, per eV and atom and averaged over about 0.1 eV, is highest (0.65) at +1.20 eV. Within 1.5 eV of the Fermi level it is lowest (0.40) at −0.35 eV."]}, "run_times": {"this_property": ["Our DFT code, r²SCAN single point with density of states (4 atoms, 8×8×8 k-mesh, 2,940-point k-mesh for the density of states): 23 s on 4 vCPUs (AMD EPYC)."]}}